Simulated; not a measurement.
{"formula": "WMo2Te2Se2S2", "space_group": "P3m1", "property": "Bader charges", "method": {"name": "r²SCAN+rVV10, with Bader's analysis of the density", "program": "our DFT code", "known_error": "In our tests on over 100 crystals, our DFT code's and VASP's mean charges of an element differed by 0.01 e in the median, and by about 0.3 e at most, in perchlorates, where our DFT code's match a calculation with all the electrons."}, "notes": ["Sites are numbered by element in the order of the structure's list, and are given only where an element's atoms differ by 0.05 e or more.", "A Bader charge is not an oxidation state: in a salt it's usually smaller, and in an alloy it also counts how the atoms share the space.", "Our own script averages the atoms' charges, and gives any maximum of the density on a bond between two like atoms of a non-metal or metalloid to those atoms.", "Electrons between the atoms, as in an electride, count as an atom's unless the density has a maximum there.", "The values leave out spin–orbit coupling."], "caution": "The crystal's structure or ground state is in some doubt; see the notes after the results.", "structure": {"cell": {"a": 3.324, "c": 20.587}, "sites": [["W", "1a", 0, 0, 0], ["Mo", "1a", 0, 0, 0.3564], ["Mo", "1b", "1/3", "2/3", 0.6925], ["Te", "1b", "1/3", "2/3", 0.265], ["Te", "1b", "1/3", "2/3", 0.4478], ["Se", "1a", 0, 0, 0.6122], ["Se", "1a", 0, 0, 0.7726], ["S", "1b", "1/3", "2/3", 0.0735], ["S", "1b", "1/3", "2/3", 0.9265]], "relaxed_in": "r²SCAN+rVV10", "starting_structure": "a calculated one from the Alexandria database"}, "values": {"mean_charges_e": {"W": 1.5, "Mo": 0.83, "Te": -0.29, "Se": -0.54, "S": -0.76}, "charges_of_unlike_sites_e": {"Mo1": 0.6, "Mo2": 1.07}, "mean_basin_volumes_Å3": {"W": 13.6, "Mo": 14.5, "Te": 29.1, "Se": 24.3, "S": 23.8}}, "ground_state": {"method": "r²SCAN+rVV10", "program": "our DFT code", "energy_above_hull_meV_per_atom": 70, "magnetic_order": "none"}, "notes_on_the_results": {"notes": ["The remaining notes are on the crystal's structure and ground state.", "The ground state's bands, in r²SCAN+rVV10, touch or overlap only slightly, and that functional can close a real gap.", "The ground state's energy and bands, with and without spin–orbit coupling, are from runs with 0.005 eV of smearing, since a wider one can hold a slight gap open. Its structure was relaxed with 0.05 eV, which the run for this record's own values had too."]}, "run_times": {"this_property": ["Our DFT code, r²SCAN+rVV10 single point with Bader charges (9 atoms, 450 k-points): 58 s on 4 vCPUs (AMD EPYC)."]}}